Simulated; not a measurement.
{"formula": "K2CuVS4", "space_group": "Fddd", "property": "electronic permittivity and Born charges", "method": {"name": "HSE06 perturbation theory, with the ions held, on the structure from r²SCAN+rVV10", "program": "dft", "known_error": "In our tests of HSE06 on 19 crystals without moments, the electronic permittivity was typically 2% from the measured one, and at worst 35% too low."}, "notes": ["The indices and the reflectance, at normal incidence, hold well below the gap and above the vibrations, and the polarisability is by Clausius and Mossotti's relation. A single permittivity is a mean over directions, and the single index and the reflectance follow from the mean electronic permittivity. The principal indices are listed lowest first, and the birefringence is their spread.", "Tensors have x along a and y in the plane of a and b, and a Born tensor is that of the atom at its site's listed position, with a row for each direction of the field.", "The structure's stability wasn't tested in HSE06.", "The remaining notes are on the crystal's structure and ground state.", "r²SCAN+rVV10 puts Cu's and Ag's filled d levels too high, so such a compound's gap is typically 0.6 to 1.1 eV too narrow, and can close."], "caution": "Some of these results are doubtful; see the notes after them.", "structure": {"origin_choice": 2, "cell": {"a": 5.378, "b": 12.738, "c": 22.366}, "sites": [["K", "16g", 0.125, 0.125, 0.4454], ["Cu", "8a", 0.125, 0.125, 0.125], ["V", "8b", 0.125, 0.125, 0.625], ["S", "32h", 0.1068, 0.2762, 0.9306]], "relaxed_in": "r²SCAN+rVV10", "starting_structure": "a calculated one from the Materials Project"}, "values": {"electronic_permittivity": 4.54, "refractive_index": 2.13, "principal_refractive_indices": [1.961, 2.028, 2.378], "birefringence": 0.417, "reflectance_below_the_gap": 0.13, "electronic_polarisability_Å3_per_formula_unit": 24.7, "electronic_permittivity_tensor": [[5.65, 0, 0], [0, 4.11, 0], [0, 0, 3.85]], "born_charges_e": [{"site": "K", "mean": 1.27, "tensor": [[1.15, -0.01, 0], [0.03, 1.39, 0], [0, 0, 1.26]]}, {"site": "Cu", "mean": 0.09, "tensor": [[-0.32, 0, 0], [0, 0.29, 0], [0, 0, 0.31]]}, {"site": "V", "mean": 2.47, "tensor": [[3.94, 0, 0], [0, 2.0, 0], [0, 0, 1.49]]}, {"site": "S", "mean": -1.28, "tensor": [[-1.48, 1.14, -0.97], [0.52, -1.27, 0.79], [-0.35, 0.67, -1.08]]}]}, "ground_state": {"method": "r²SCAN+rVV10", "program": "dft", "energy_above_hull_meV_per_atom": 0, "magnetic_order": "none"}, "notes_on_the_results": {"notes": ["Where the gap without exact exchange is narrow or closed, as it is here, HSE06's electronic permittivity can be far off."]}, "run_times": {"this_property": ["HSE06 single point (16 atoms, 15 k-points): 17 s on 16 vCPUs (AMD EPYC).", "HSE06 DFPT permittivity and Born charges with their ground state (16 atoms, 15 k-points, further k-points of its own for the field's response): 47 s on 32 vCPUs (AMD EPYC).", "Together these used 30 vCPU-minutes."]}}